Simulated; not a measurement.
{"formula": "VO2Te", "space_group": "C2/m", "property": "electric field gradients and quadrupole couplings", "method": {"name": "r²SCAN+U (U = 1 eV on V)", "program": "dft", "known_error": "In our tests on 74 crystals, none a known magnet or with a U, 83 quadrupole couplings lay typically 10% from the measured ones, but small ones can be far off, and in four salts with nearly degenerate d orbitals Fe's Mössbauer splittings were mostly 1.6 to 3 times too large."}, "notes": ["The gradients are for atoms at rest. Vzz is the tensor's principal value of largest size. A coupling is the size of eQVzz/h, for the isotope's tabulated quadrupole moment Q (Stone, IAEA, INDC(NDS)-0833, 2021).", "Spin–orbit coupling is left out, which can move the gradients at and beside Te. In our tests it moved some heavy elements' by next to nothing, and Bi's in Bi₂Se₃ by over half.", "The gradients are those of the magnetic state, whose order, uneven filling of the orbitals or slight distortion can give a site a gradient or an asymmetry that the structure's symmetry forbids. Where it makes a site's atoms differ, the largest is given. An NQR line leaves out the hyperfine field of that order, which would split it.", "The remaining notes are on the crystal's structure and ground state.", "r²SCAN+U can choose the wrong magnetic order, or give one to a crystal that really has none.", "With a U, an order of the d orbitals can distort a crystal far more than it really does."], "caution": "Some of these results are doubtful; see the notes after them.", "structure": {"cell": {"a": 5.717, "b": 3.081, "c": 6.745, "beta": 108.87}, "sites": [["V", "2a", 0, 0, 0], ["O", "4i", 0.3922, 0, 0.1564], ["Te", "2d", 0, 0.5, 0.5]], "relaxed_in": "r²SCAN+U (U = 1 eV on V)", "starting_structure": "a calculated one from the Alexandria database"}, "values": {"sites": {"V": {"Vzz_1e21_V_per_m2": -5.08, "asymmetry": 0.32, "Vzz_axis": "towards a neighbouring O", "isotope": "51V", "quadrupole_coupling_size_MHz": 6.39, "highest_NQR_line_MHz": 1.36}, "O": {"Vzz_1e21_V_per_m2": 5.24, "asymmetry": 0.03, "isotope": "17O", "quadrupole_coupling_size_MHz": 3.25, "highest_NQR_line_MHz": 0.974}, "Te": {"Vzz_1e21_V_per_m2": 73.8, "asymmetry": 0.25}}}, "ground_state": {"method": "r²SCAN+U", "program": "dft", "energy_above_hull_meV_per_atom": 334, "magnetic_order": "ferromagnetic", "kind_of_order_is_decided_in_this_method": false}, "notes_on_the_results": {"notes": ["By Löwdin's projections, V's d orbitals hold 3.34 electrons, and dxy + dx²−y² − (dxz + dyz)/2 − dz² is −0.42, with z along the axis of Vzz. These counts move charge from anions to cations, so they compare only between sites with like neighbours, and to about 0.03 electron. A positive imbalance makes Vzz more positive, but uneven p orbitals, which aren't counted, often outweigh it.", "At O and Te, a coarser mesh of k-points may change the gradient by up to a quarter, or by 0.04 × 10²¹ V/m² where it is small.", "The remaining notes are on the crystal's structure and ground state.", "The crystal's relaxation began in space group R-3m with 4 atoms in the primitive cell, and didn't keep that symmetry.", "The magnetic order is undecided, since the lowest states are too close to rank with confidence.", "The electrons with a U may settle in several states, and this is the lowest that a search found in this cell.", "The crystal comes out as a metal with its U, which suits insulators: a U favours moments, and an order of charges or orbitals that would open a gap can be missed."]}, "run_times": {"this_property": ["r²SCAN+U single point with electric field gradients, 2 runs (4 atoms, spin-polarised): 65 s (6,912 k-points) and 3.3 min (19,965 k-points) on 16 vCPUs (AMD EPYC).", "r²SCAN+U single point (4 atoms, 4,608 k-points, spin-polarised): 58 s on 16 vCPUs (AMD EPYC).", "Together these used 86 vCPU-minutes."]}}